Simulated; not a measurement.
{"film": "amorphous In–Ga oxide (In:Ga = 2:1)", "defect": "two H in an oxygen vacancy", "method": "Plane-wave PAW DFT in VASP 6.6.1, with the potentials In_d, Ga_d_GW, Zn, O and H, at 450 eV, in a periodic amorphous cell of about 72 metal atoms, made self-consistent at the one k-point (¼, ¼, ¼). Each run begins with a rough one in PBEsol, which in a charged cell gives a BRMIX warning, as it starts from neutral atoms. Every run is a single point at a structure that r²SCAN relaxed in our DFT code, in a cell that a learned potential had quenched. A defect's structure is a minimum from a search about one site. It needn't be the lowest there, nor its charge the stable one. The cell has one defect for about 100 O, and a uniform background cancels any charge. Its O are matched to the perfect film's by the least movement, which also names any vacant site, and a distance from the defect is from the nearest of that site and its H. r²SCAN and LAK are meta-GGAs, and HSE06 is a screened hybrid. A quadrupole coupling, as NMR sees it, is C_Q = eQV_zz/h, where V_zz is the largest principal value in size of the electric field gradient at the nucleus, with the atoms at rest and no spin. η is that tensor's asymmetry, from 0 to 1, and near 1 the sign of C_Q means little. Q is 2.85783 for ²H, −25.58 for ¹⁷O, 772 for ¹¹⁵In, 107 for ⁷¹Ga and 122 for ⁶⁷Zn, in mb (Pyykkö, Mol. Phys. 116, 1328, 2018), the last good to 8%. The cores are frozen, so their polarisation is left out. The atoms described are any H, any hydroxyl's O, the nearest metal to any H on metal and, where electrons are trapped, the nearby metal or pair of metals whose spheres gain most s electrons in r²SCAN. Beside an H, those must also match the metals that hold the electrons in our DFT code. If that leaves no O or no metal, the most changed one is added, which is that within 4 Å whose 1s level the defect moves most, up or down. In, Ga and Zn count as bonded to O within 2.65, 2.35 and 2.5 Å, and to H within 2.45, 2.2 and 2.25, and H to O within 1.3.", "film's_making": "The film is modelled by 8 cubic, periodic and stoichiometric cells of 180 atoms, with no surface and no hydrogen of their own. A learned potential cooled each from a melt, at 10 K/ps from 1,900 to 700 K, at no pressure. r²SCAN relaxed the cells to zero pressure, though a cube keeps a shear stress of about 1 GPa, and aged them: it put a vacancy (neutral, and +2) or a proton at each O, or a hydride beside each metal atom, relaxed, undid that and relaxed again, and kept any form that was over 0.04 eV lower with no O–O or metal–metal bond. A wider search can still find lower ones. A sputtered or ALD film isn't made so, and its structure may differ.", "known_errors": "Against PySCF's r²SCAN with all electrons in 11 small molecules, the gradients at In, Ga and Zn were on average 10 to 12% too small with the usual potentials, and 2 to 4% with semicore ones, which free the next s and p shells. With either they were about 4% too small at O, and 3% too large at H. In four cells of amorphous InGaZnO₄, semicore potentials raised In's by 10%, Ga's by 9% and Zn's by 4%. No value here is corrected for that. In five defects' cells with the usual potentials, a cutoff of 600 eV or four k-points moved an element's in r²SCAN by under 1% on average. No larger cell was tried, and no second code has repeated a film.", "lab_check": "Against seven measured couplings of Zn, Ga and O in crystalline oxides and hydroxides, r²SCAN's median miss was 20%, which misses our bar of 15%, LAK's 20% and HSE06's 18%. r²SCAN's were 20 to 26% too small at three Ga, 43% at the one Zn, and up to 17% too large at three O. With semicore potentials, which we tried afterwards, its median miss was 18%. We found none at In or H, or in a film.", "series": "Quadrupole couplings: pairs of H in oxygen vacancies in amorphous In–Ga oxide (In:Ga = 2:1)", "cell": {"name": "cell 8, site 99", "atoms_with_no_defect": "In48 Ga24 O108", "side_Å": 13.11, "film's_density_g/cm³": 6.44}, "charge": "0", "hydrogen_is": "two H on metals", "metals_about_the_vacant_site_in_the_perfect_film": "In2Ga2", "atoms_within_4_Å_of_the_defect_or_described_below,_by_their_numbers_in_this_cell,_xyz_in_Å": "the vacant site: -0.85 -0.06 -0.32; H 179: 0.00 0.00 0.00; H 180: -2.15 0.00 -0.26; Ga 62: 0.56 -1.11 0.90; In 27: -1.75 -1.31 -1.45; In 16: -1.55 1.76 0.58; O 86: -3.67 1.76 0.15; O 94: 1.98 1.02 -1.03; O 120: -0.36 -0.22 -2.78; O 127: -0.35 2.32 -1.04; In 2: -4.21 0.76 -1.69; O 176: 0.34 2.16 1.59; O 140: 2.11 -1.74 0.14; Ga 48: 1.61 2.27 0.26; O 173: -0.73 -2.38 1.30; Ga 60: 0.74 1.28 -2.39; O 78: 0.62 -0.54 2.71; O 122: -3.19 -0.69 -2.83; O 119: -3.08 -2.71 -0.45; O 97: -5.24 -0.46 -0.15; O 111: -0.43 -2.96 -1.52; O 174: -1.94 1.23 2.69; O 77: -2.87 1.99 -2.83; In 30: -4.69 -2.12 1.08; Ga 51: -0.03 1.50 3.32; In 28: -5.38 1.23 1.30; In 33: 3.31 -0.42 -1.84; O 117: -4.74 -0.51 2.53; O 156: 3.15 1.65 1.51; In 46: 1.65 -3.35 -1.20; In 13: -1.86 0.67 -4.12; Ga 69: -3.42 0.34 3.48; O 104: -2.44 3.68 1.18", "about_this_form": ["The film doesn't go back once this defect is undone, so its changes include a lasting rearrangement."], "nuclei": [{"nucleus": "²H of atom 179", "is": "an H on metal", "neighbours_(and_how_many_O_each_metal_has)": "Ga at 1.53 Å (3 O), In at 2.42 Å (5 O); nearest O at 2.45 and 2.56 Å; H at 2.17 Å", "C_Q_MHz": {"r²SCAN": 0.084, "LAK": 0.087, "HSE06": 0.084}, "η": {"r²SCAN": 0.08, "LAK": 0.08, "HSE06": 0.09}}, {"nucleus": "²H of atom 180", "is": "an H on metal", "neighbours_(and_how_many_O_each_metal_has)": "In at 1.81 Å (4 O), In at 2.04 Å (5 O); nearest O at 2.36 and 2.86 Å; H at 2.17 Å", "C_Q_MHz": {"r²SCAN": 0.063, "LAK": 0.065, "HSE06": 0.064}, "η": {"r²SCAN": 0.11, "LAK": 0.12, "HSE06": 0.1}}, {"nucleus": "¹⁷O of atom 122", "is": "the most changed O within 4 Å", "neighbours_(and_how_many_O_each_metal_has)": "In at 2.09 Å (4 O), In at 2.11 Å (6 O), In at 2.29 Å (5 O), In at 2.49 Å (7 O)", "from_the_defect_Å": 2.86, "in_the_perfect_film": "In at 2.00 Å (5 O), In at 2.04 Å (6 O), In at 2.19 Å (6 O)", "moved_from_there_Å": 0.75, "in_the_perfect_film_in_r²SCAN": {"C_Q_MHz": 4.64, "η": 0.55}, "C_Q_MHz": {"r²SCAN": 2.07, "LAK": 1.98, "HSE06": 2.16}, "η": {"r²SCAN": 0.11, "LAK": 0.12, "HSE06": 0.11}}, {"nucleus": "⁷¹Ga of atom 62", "is": "the nearest metal to an H on metal", "neighbours": "O at 1.83, 1.86 and 1.91 Å; H at 1.53 Å; nearest metal In at 3.01 Å", "from_the_defect_Å": 1.53, "in_the_perfect_film": "O at 1.82, 1.85, 1.85 and 1.91 Å; nearest metal In at 3.08 Å", "moved_from_there_Å": 0.31, "in_the_perfect_film_in_r²SCAN": {"C_Q_MHz": 17.3, "η": 0.82}, "C_Q_MHz": {"r²SCAN": 23.5, "LAK": 23.5, "HSE06": 24.0}, "η": {"r²SCAN": 0.62, "LAK": 0.6, "HSE06": 0.59}}, {"nucleus": "¹¹⁵In of atom 27", "is": "the nearest metal to an H on metal", "neighbours": "O at 2.09, 2.12, 2.18 and 2.21 Å; H at 1.81 Å; nearest metal Ga at 3.20 Å", "from_the_defect_Å": 1.81, "in_the_perfect_film": "O at 2.04, 2.13, 2.17, 2.18, 2.20 and 2.38 Å; nearest metal Ga at 3.04 Å", "moved_from_there_Å": 0.31, "in_the_perfect_film_in_r²SCAN": {"C_Q_MHz": -225, "η": 0.97}, "C_Q_MHz": {"r²SCAN": -166, "LAK": -167, "HSE06": -171}, "η": {"r²SCAN": 0.54, "LAK": 0.54, "HSE06": 0.52}}], "other_atoms_within_4_Å": {"columns": "the atom (and its neighbours), its distance from the defect in Å, C_Q in MHz in the perfect film in r²SCAN, the same here in r²SCAN, LAK and HSE06, and η here in r²SCAN", "rows": ["In 16 (5 O and 2 H, was 6 O) 2.04 170 192 189 204 0.72", "O 86 (In3Ga) 2.36 -2.64 -1.93 -1.83 -2.01 0.58", "O 94 (InGa2) 2.45 6.26 5.70 5.40 5.90 0.26", "O 120 (In2Ga2) 2.52 -2.42 0.76 0.73 0.77 0.49", "O 127 (In2Ga2, was In2Ga) 2.53 3.96 4.10 3.85 4.28 0.38", "In 2 (6 O, was 5 O) 2.62 146 165 164 172 0.22", "O 176 (InGa2) 2.70 -4.89 -4.59 -4.39 -4.74 0.89", "O 140 (In2Ga) 2.74 -3.72 2.96 2.80 3.09 0.81", "Ga 48 (5 O, was 4 O) 2.80 -13.9 29.3 29.8 30.3 0.29", "O 173 (In2Ga) 2.81 5.34 4.79 4.44 5.04 0.15", "Ga 60 (5 O) 2.81 21.4 -20.7 -20.9 -21.6 0.40", "O 78 (In2Ga2) 2.84 1.57 1.91 1.78 2.01 0.83", "O 119 (In3Ga) 2.87 1.86 -2.00 -1.97 -2.03 0.82", "O 97 (In4) 3.12 1.91 1.63 1.45 1.78 0.89", "O 111 (In3Ga) 3.17 2.81 3.06 2.98 3.11 0.80", "O 174 (In2Ga2) 3.20 -3.61 -2.93 -2.79 -3.04 0.63", "O 77 (In3, was In2Ga) 3.33 3.77 -2.82 -2.55 -3.03 0.82", "In 30 (6 O) 3.56 -241 -210 -209 -220 0.76", "Ga 51 (6 O) 3.64 -26.3 23.8 24.3 24.5 0.44", "In 28 (7 O) 3.79 -254 -204 -204 -214 0.28", "In 33 (6 O) 3.81 175 125 125 131 0.73", "O 117 (In3Ga) 3.84 -2.61 -2.55 -2.41 -2.65 0.51", "O 156 (InGa3, was Ga3) 3.87 5.39 3.37 3.21 3.45 0.86", "In 46 (6 O) 3.92 -121 206 206 219 0.30", "In 13 (5 O, was 6 O) 3.93 -146 246 244 257 0.23", "Ga 69 (5 O) 3.96 -8.8 -12.3 -12.5 -12.9 0.32", "O 104 (In3Ga) 3.97 1.62 -1.57 -1.46 1.65 0.92"]}, "run_times": ["r²SCAN ground state, with core levels and field gradients, in VASP, 2 runs (180 to 181 atoms): 607 to 670 s each on 16 vCPUs (Intel Xeon).", "LAK ground state, with core levels and field gradients, in VASP (181 atoms): 633 s on 16 vCPUs (AMD EPYC).", "HSE06 ground state, with core levels and field gradients, in VASP (181 atoms): 2,797 s on 16 vCPUs (Intel Xeon)."]}